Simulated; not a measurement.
{"property": "core-level binding energies and their shifts (XPS)", "surface": "amorphous Al₂O₃ with 7.2 OH per nm²", "species": "HfCl4 (hafnium tetrachloride), adsorbed whole. Its Hf is bonded to 3 O of the surface; 1 of its Cl is bonded to 1 Al of the surface. It accepts 2 hydrogen bonds. Within the slab 1 O–H bond opened and 1 O–H bond formed.", "structure_from": "r²SCAN+rVV10 in our DFT code relaxed it, after a search with a learned potential. It's the lowest structure found in which the adsorbate stays whole, and its reactions, which may lead lower, weren't searched for. In that functional it lies at -2.61 eV from the clean slab and the free adsorbate.", "series": ["Core levels after adsorption of compounds of Hf on amorphous Al₂O₃ with 7.2 OH per nm², changing the ligands", "Core levels after adsorption of the compounds MCl4 on amorphous Al₂O₃ with 7.2 OH per nm², changing the central atom M", "Core levels after adsorption of HfCl4 on hydroxylated amorphous oxides, changing the oxide", "Core levels after adsorption of HfCl4 on hydroxylated Al₂O₃, changing its form and face", "Core levels after adsorption of HfCl4 on amorphous Al₂O₃, changing how the surface is ended"], "slab": "The slab was cut from a glass that the learned potential PET-MAD-S 1.6 quenched from the melt, and that r²SCAN+rVV10 relaxed to zero stress. Its lower part is held, and carries three split water molecules. That potential placed the water, and annealed the slab, and r²SCAN+rVV10 then chose among several forms. Here its cell has 36 Al, 61 O, 14 H, Hf and 4 Cl in all, on 1.11 nm², which makes 0.90 of the added species per nm². This is one patch of 1.1 nm² of one glass, whose sites differ from each other and from other patches'. The clean face is metastable, as a rearranged form of a slab of 111 atoms lies about 1.0 eV lower in r²SCAN+rVV10.", "definition": "A binding energy is the energy that takes one electron out of that atom's core shell, with the other electrons relaxed and the nuclei held, as in the main line of an X-ray photoelectron spectrum (XPS). It counts from the clean face's vacuum level, with the substrate's own lines held where they are on the clean face, as spectra are aligned in practice. A measured spectrum counts from the sample's Fermi level, and so lies several eV lower, so it's the distances between the lines here, the substrate's included, that compare with one. A shift is this line less the other, so that a positive one is a higher binding energy. Its initial-state part is the change in the depth of the shell's Kohn–Sham level without a hole, and its final-state part is the rest, which is negative where the hole is better screened. Satellites, multiplets and vibrations are left out.", "method": "Plane-wave PAW DFT in VASP 6.6.1, in r²SCAN, HSE06 and PBEsol, all on that one structure, with a cutoff of 450 eV, real-space projectors, Gaussian smearing of 0.05 eV, the Γ point, and the Coulomb kernel cut off across the vacuum. The PAW files are Al_GW, O, H, Hf_sv_GW and Cl_GW. Each energy is the difference of two self-consistent total energies, with and without the hole (ΔSCF). The hole is spherical and has no spin, and the rest of the core is frozen. The runs have no spin. The electron leaves the slab. Our own classical correction turns the thin slab, with a hole in every cell, into a thick solid with one hole. It treats the hole as a charge in a layered dielectric (after Komsa and Pasquarello, Phys. Rev. Lett. 110, 095505, 2013), whose permittivity is the slab's own answer to a field in r²SCAN. With a hole the bands' fillings are held, with few or no empty bands, so VASP's warnings of too few bands and of their order are expected. The energy is minimised until a step gains under 3 meV, or for at most 16 steps (twice, if those still gain over 30), in PBEsol from the ground state's orbitals, and then in each other functional from the last one's. That aims at the state which grows out of the ground state, though where the hole pulls an empty level down, electrons can drift into it. Charges are Bader's, from critic2, and count the hole's own. They're only a rough guide to a shift, since a hole makes its atom's basin swell, and the border between two atoms of one element moves easily. So a species' gain of Bader electrons overstates what the hole draws from the slab, most of all where its atom is bonded to the surface. A bond here is a distance within about 0.4 Å of the sum of two covalent radii.", "scale": "The calculation gives only differences, so each functional is made to match one measured line of each element, which no shift depends on: Hf 4f7/2 at 14.2 eV from the Fermi level in hafnium (as given by the X-Ray Data Booklet), with HSE06 made to match r²SCAN on HfCl4 gas instead; Cl 2p3/2 at 207.39 eV in HCl gas (as given by Beach, 1985); O 1s at 539.9 eV in H2O gas (as given by Ozaki et al., 2016); Al 2p3/2 at 72.7 eV from the Fermi level in aluminium (as given by Preobrajenski et al., 2021), with HSE06 made to match r²SCAN on AlCl3 gas instead. ", "known_errors": "Our lab check was on OH, water and small molecules on oxides, half of them on TiO₂. r²SCAN missed 14 measured shifts between two lines of one element in one sample by 0.30 eV on average, or 11% of their mean size (HSE06 by 0.31 eV and PBEsol by 0.29 eV), and by 1.1 at most, and had the right sign in 14 of the 14 of 0.2 eV or more. It missed 4 distances between lines of unlike elements by 0.34 eV on average, or 0.16% (HSE06 by 0.26 eV and PBEsol by 0.53 eV), and by 0.5 at most. That met our own marks. It had no case like this one, with such a species on this sort of substrate, so these values' errors may be larger. A transition metal's own line in a compound is less sure: r²SCAN missed 6 measured shifts of Ti, Cr, Fe and Co between gases by 0.45 eV on average, or 18% (HSE06 by 0.30 eV). The scale of Hf and Al is set in a metallic crystal, and carries over to other materials less well. On such scales r²SCAN's binding energies of gases were off from measurements by -0.1 to +0.1 eV for Sn, -1.2 to -0.3 eV for Ti, -1.1 to -0.3 eV for Cr, +0.3 to +0.4 eV for Fe and +0.2 to +0.9 eV for Co (at most 0.3%), and no other element was tested. A distance between such a line and another element's has that error too, and shifts between like compounds should be surer. On the molecules by which we chose the PAW files, r²SCAN's shifts differed on average from those of all-electron PySCF, whose whole core relaxes, by 0.04 eV for Hf (2%; 3 molecules; 0.25 eV in the final-state part alone), 0.09 eV for Cl (3%; 7 molecules; 0.03 eV in the final-state part alone), 0.03 eV for O (2%; 8 molecules; 0.05 eV in the final-state part alone) and 0.15 eV for Al (6%; 6 molecules; 0.09 eV in the final-state part alone). In tests on a few insulators and semiconductors, a line moved by 0.03 eV on average and 0.16 at most with the holes twice as far apart, at the same coverage (21 holes, in PBEsol); by 0.03 eV on average and 0.10 at most with a thicker slab (9 holes, in PBEsol); by 0.01 eV on average and 0.08 at most with a finer k-mesh (15 holes, in PBEsol); by 0.03 eV on average and 0.13 at most with a cutoff of 600 eV and exact projectors (9 holes, in r²SCAN). Between our thin slabs of one compound, the distance of the substrate's own lines from each other varies by up to about 0.4 eV (0.7 in SrTiO₃). No shift of a surface species from a free molecule was checked against measurements, and such a one also has the error of the face's vacuum level. The lines are for this coverage, and include the field of the species in the other cells. In three PBEsol tests outside metals, a quarter of the coverage moved a line by 0.14 to 0.37 eV, or 14 to 27% of the species' change to the vacuum level. A line also depends on its structure: bonds 0.02 Å shorter moved one molecule's Hf 4f by 0.22 eV.", "not_calculated": "The lines of 2 further sorts of atom in or beside the species.", "substrate": {"about": "Its own lines are of a hole on one atom near the clean slab's middle, which is only 5 Å under its outermost atoms, moved by their initial-state shifts to the mean of that element's atoms there.", "binding_energy_eV": {"Al 2p3/2": {"r²SCAN": 79.2, "HSE06": 79.16, "PBEsol": 78.93}, "O 1s": {"r²SCAN": 536.03, "HSE06": 535.99, "PBEsol": 536.04}}, "standard_deviation_of_those_atoms'_levels_in_r²SCAN_eV": {"Al": 0.38, "O": 0.44}, "electronic_permittivity_in_the_slab's_middle_in_r²SCAN": 2.8, "change_of_the_vacuum_level_from_the_clean_face's_in_r²SCAN_eV": 1.36}, "lines": [{"line": "Hf 4f7/2", "atom": "Hf1", "which_is": "Hf in HfCl4, bonded to 4 Cl, and to 3 O of the surface", "atoms_like_it_with_itself": 1, "bond_lengths_ang": {"Cl": [2.37, 2.47, 2.5, 2.59], "surface O": [2.19, 2.31, 2.35]}, "height_over_the_clean_face's_outermost_heavy_atom_ang": 0.2, "binding_energy_eV": {"r²SCAN": 22.39, "HSE06": 22.4, "PBEsol": 21.94}, "shifts": [{"from": "free HfCl4's Hf bonded to 4 Cl", "eV": {"r²SCAN": -1.88, "HSE06": -1.87, "PBEsol": -1.95}, "initial-state_part_in_r²SCAN_eV": -0.88, "final-state_part_in_r²SCAN_eV": -1.0}], "in_r²SCAN": {"bader_charge_without_and_with_the_hole_e": [2.53, 2.54], "species'_gain_of_bader_electrons_with_the_hole": 0.34, "correction_for_the_hole's_images_already_included_eV": 3.04}}, {"line": "Cl 2p3/2", "atom": "Cl2", "which_is": "Cl in HfCl4, bonded to Hf, and to Al of the surface", "atoms_like_it_with_itself": 1, "bond_lengths_ang": {"Hf": [2.59], "surface Al": [2.37]}, "height_over_the_clean_face's_outermost_heavy_atom_ang": 0.3, "binding_energy_eV": {"r²SCAN": 203.75, "HSE06": 203.76, "PBEsol": 203.75}, "shifts": [{"from": "free HfCl4's Cl bonded to Hf", "eV": {"r²SCAN": -2.38, "HSE06": -2.39, "PBEsol": -2.39}, "initial-state_part_in_r²SCAN_eV": -1.54, "final-state_part_in_r²SCAN_eV": -0.84}], "in_r²SCAN": {"bader_charge_without_and_with_the_hole_e": [-0.74, 0.01], "species'_gain_of_bader_electrons_with_the_hole": 0.15, "correction_for_the_hole's_images_already_included_eV": 3.0}}, {"line": "Cl 2p3/2", "atom": "Cl3", "which_is": "Cl in HfCl4, bonded to Hf", "atoms_like_it_with_itself": 2, "bond_lengths_ang": {"Hf": [2.47]}, "hydrogen_bonds": ["accepted from O, 2.55 Å from the H"], "height_over_the_clean_face's_outermost_heavy_atom_ang": 1.2, "binding_energy_eV": {"r²SCAN": 202.88, "HSE06": 202.89, "PBEsol": 202.96}, "shifts": [{"from": "free HfCl4's Cl bonded to Hf", "eV": {"r²SCAN": -3.24, "HSE06": -3.26, "PBEsol": -3.18}, "initial-state_part_in_r²SCAN_eV": -2.3, "final-state_part_in_r²SCAN_eV": -0.94}], "in_r²SCAN": {"bader_charge_without_and_with_the_hole_e": [-0.67, 0.05], "species'_gain_of_bader_electrons_with_the_hole": 0.18, "range_of_the_like_atoms'_initial-state_shifts_from_this_one_eV": [0.0, 0.18], "correction_for_the_hole's_images_already_included_eV": 3.09}}, {"line": "Cl 2p3/2", "atom": "Cl4", "which_is": "Cl in HfCl4, bonded to Hf", "atoms_like_it_with_itself": 1, "bond_lengths_ang": {"Hf": [2.5]}, "hydrogen_bonds": ["accepted from O, 2.20 Å from the H"], "height_over_the_clean_face's_outermost_heavy_atom_ang": 0.0, "binding_energy_eV": {"r²SCAN": 203.46, "HSE06": 203.46, "PBEsol": 203.48}, "shifts": [{"from": "free HfCl4's Cl bonded to Hf", "eV": {"r²SCAN": -2.67, "HSE06": -2.69, "PBEsol": -2.66}, "initial-state_part_in_r²SCAN_eV": -1.69, "final-state_part_in_r²SCAN_eV": -0.98}], "in_r²SCAN": {"bader_charge_without_and_with_the_hole_e": [-0.7, 0.03], "species'_gain_of_bader_electrons_with_the_hole": 0.16, "correction_for_the_hole's_images_already_included_eV": 2.98}}, {"line": "O 1s", "atom": "O5", "which_is": "surface O bonded to H and 2 Al, and to Hf of the species", "atoms_like_it_with_itself": 1, "bond_lengths_ang": {"H": [1.0], "Al": [1.87, 1.92], "species Hf": [2.35]}, "hydrogen_bonds": ["donated to O, 1.76 Å from the H"], "height_over_the_clean_face's_outermost_heavy_atom_ang": -1.4, "binding_energy_eV": {"r²SCAN": 537.38, "HSE06": 537.37, "PBEsol": 537.35}, "shifts": [{"from": "the substrate's own line", "eV": {"r²SCAN": 1.35, "HSE06": 1.38, "PBEsol": 1.3}, "initial-state_part_in_r²SCAN_eV": 1.13, "final-state_part_in_r²SCAN_eV": 0.22}], "in_r²SCAN": {"bader_charge_without_and_with_the_hole_e": [-1.54, -0.95], "correction_for_the_hole's_images_already_included_eV": 2.87}}, {"line": "Al 2p3/2", "atom": "Al6", "which_is": "surface Al bonded to 5 O, and to Cl of the species", "atoms_like_it_with_itself": 1, "bond_lengths_ang": {"O": [1.84, 1.85, 1.88, 1.92, 2.08], "species Cl": [2.37]}, "height_over_the_clean_face's_outermost_heavy_atom_ang": -2.0, "binding_energy_eV": {"r²SCAN": 79.78, "HSE06": 79.75, "PBEsol": 79.46}, "shifts": [{"from": "the substrate's own line", "eV": {"r²SCAN": 0.58, "HSE06": 0.59, "PBEsol": 0.53}, "initial-state_part_in_r²SCAN_eV": 0.65, "final-state_part_in_r²SCAN_eV": -0.07}], "in_r²SCAN": {"bader_charge_without_and_with_the_hole_e": [2.5, 2.9], "correction_for_the_hole's_images_already_included_eV": 2.81}}, {"line": "O 1s", "atom": "O7", "which_is": "surface O bonded to H and 2 Al", "atoms_like_it_with_itself": 1, "bond_lengths_ang": {"H": [0.98], "Al": [1.79, 1.8]}, "hydrogen_bonds": ["donated to Cl, 2.20 Å from the H"], "height_over_the_clean_face's_outermost_heavy_atom_ang": -2.5, "binding_energy_eV": {"r²SCAN": 538.24, "HSE06": 538.22, "PBEsol": 538.12}, "shifts": [{"from": "the substrate's own line", "eV": {"r²SCAN": 2.2, "HSE06": 2.23, "PBEsol": 2.08}, "initial-state_part_in_r²SCAN_eV": 1.59, "final-state_part_in_r²SCAN_eV": 0.61}], "in_r²SCAN": {"bader_charge_without_and_with_the_hole_e": [-1.53, -0.93], "correction_for_the_hole's_images_already_included_eV": 2.77}}, {"line": "O 1s", "atom": "O8", "which_is": "surface O bonded to 3 Al, and to Hf of the species", "atoms_like_it_with_itself": 1, "bond_lengths_ang": {"Al": [1.85, 1.87, 1.97], "species Hf": [2.31]}, "height_over_the_clean_face's_outermost_heavy_atom_ang": -1.8, "binding_energy_eV": {"r²SCAN": 535.97, "HSE06": 535.96, "PBEsol": 536.04}, "shifts": [{"from": "the substrate's own line", "eV": {"r²SCAN": -0.06, "HSE06": -0.03, "PBEsol": 0.0}, "initial-state_part_in_r²SCAN_eV": 0.13, "final-state_part_in_r²SCAN_eV": -0.19}], "in_r²SCAN": {"bader_charge_without_and_with_the_hole_e": [-1.6, -0.94], "correction_for_the_hole's_images_already_included_eV": 2.84}}], "agreement_of_the_functionals": {"shifts_whose_sign_they_agree_on": 7, "shifts_whose_sign_they_disagree_on": 0, "other_shifts_within_0.1_eV_of_zero_in_one_or_more": 1, "their_mean_span": "0.07 eV, or 4% of the shifts' mean size"}, "clean_face's_top_atoms'_binding_energies_in_r²SCAN_eV": ["O bonded to H and 2 Al, 1.3 Å deep: 537.32", "O bonded to H and 2 Al, 2.4 Å deep: 537.54", "Al bonded to 5 O, 1.4 Å deep: 79.40", "Al bonded to 5 O, 3.2 Å deep: 79.84", "O bonded to H and Al, 0.0 Å deep: 536.31", "O bonded to H and Al, 0.5 Å deep: 537.19", "O bonded to H and 3 Al, 2.9 Å deep: 537.35", "Al bonded to 6 O, 2.8 Å deep: 79.67", "O bonded to 3 Al, 2.8 Å deep: 535.97", "O bonded to 3 Al, 2.8 Å deep: 536.76", "Al bonded to 4 O, 3.0 Å deep: 79.31", "O bonded to 2 Al, 2.5 Å deep: 535.84"], "structure": {"about": "In Å, with z along the outward normal. The atoms with lines are numbered, and the rest of the species and the slab's nearest atoms follow.", "cell_ang": [[10.363, 0.0, 0.0], [-0.074, 10.699, 0.0], [0.0, 0.0, 24.0]], "atoms": ["Hf1 0.00 0.00 0.00", "Cl2 -2.56 0.36 0.16", "Cl3 0.55 2.19 1.00", "Cl4 2.49 -0.06 -0.22", "O5 -0.69 1.64 -1.54", "Al6 -2.14 0.56 -2.16", "O7 -6.81 -1.31 -2.63", "O8 -0.95 -0.84 -1.93", "Cl -0.19 -0.79 2.22", "H -7.16 -1.49 -1.74", "H -0.96 2.50 -1.10", "Al -6.13 -2.57 -3.71", "Al -7.43 0.31 -3.09", "O -3.65 -0.40 -2.60", "Al -0.49 -2.64 -1.81", "Al 0.28 1.91 -3.11", "O -3.19 2.05 -2.64", "Al -0.04 -0.76 -3.69", "O -1.09 0.80 -3.94", "O 0.30 -2.15 -0.28", "O 0.73 -2.25 -3.15", "H -0.81 4.17 0.14", "H 0.55 -2.64 0.50", "Al -4.55 1.05 -3.15", "H 1.54 3.03 -1.38", "O -9.15 0.37 -2.97", "O -5.15 -1.56 -4.74", "O -0.85 3.48 -3.53", "O -1.97 -2.00 -4.19", "O -1.32 4.17 -0.67", "O 1.68 2.88 -2.33", "O -7.39 -3.65 -4.15", "O -6.17 1.50 -2.61"]}, "run_times": ["the ground state of a slab in VASP, in PBEsol and then r²SCAN and then HSE06, with its answer to a field (116 atoms): 824 s on 16 vCPUs (AMD EPYC).", "a core hole of a slab in VASP, in PBEsol and then r²SCAN and then HSE06, 8 runs (116 atoms): 395 to 706 s each on 16 vCPUs (AMD EPYC, Intel Xeon)."]}